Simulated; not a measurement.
{"material": "amorphous Zn₇₈In₁₄Sn₈ oxide", "family": "amorphous oxide semiconductors", "design": {"base": "Zn", "second": "In", "second_percent": 14, "third": "Sn", "third_percent": 8, "fourth": null, "fourth_percent": 0}, "nominal_atomic_percent": {"In": 6.51, "O": 53.49, "Sn": 3.72, "Zn": 36.28}, "method": "One cell of this glass, which learned potentials quenched from the melt and DFT then relaxed. One cell's values scatter about the glass's. Springs kept the hot anions from pairing. So fast a quench leaves more disorder than a real glass has, and the composition may really crystallise or unmix. VASP then calculated the cells in r²SCAN+rVV10 at one k-point, without spin. A cell counts as relaxed if no force is over 0.15 eV/Å. A learned potential proposes how the ions follow a strain or a field, and directions in which it slides are pinned. That can leave one cell's modulus a fifth too high. The moduli are Voigt's averages, an upper bound. Neighbours are counted within 1.32 times the cation's usual distance to its three nearest anions, and their means are over the cations. The mean bond length averages each kind of bond's median. The formation energy is from the elements' crystals and molecules, whose runs had their own cutoff and k-meshes, with no correction. The electrons' responses are plain r²SCAN's. ε∞ is from our DFT code, by perturbation theory on a 3×3×3 mesh, with the cells as VASP had relaxed them. The ions' part of κ is VASP's, with Born charges from a finite field at one k-point. The spectrum is VASP's, of independent electrons on a 3×3×3 mesh, with the empty bands raised by HSE06's shift. Tauc's line is fitted where α is 30,000 to 200,000 per cm, and no gap is given where it ends well below the cells' lowest transitions. The index is at 633 nm, from our DFT code's ε∞, with that spectrum's dispersion.", "check_against_measurements": {"summary": "Against measurements on dense films and bulk glasses of oxides and oxynitrides, this method's mean error, and its root-mean-square error in a change, were: density 1% low and 5% (45 cases); Young's modulus 18% low and 21% (29 cases); index 1% high and 3% (34 cases); dielectric constant κ 3% low and 37% (76 cases); Tauc gap 13% low and 23% (31 cases, and 1 with no value). Over amorphous materials of all sorts, they were 1% high and 2% for 50 bond lengths, and 1% high and 13% for 53 coordination numbers. No formation energy or thermal conductivity was compared. Those cases had ε∞ from VASP's finite field at one k-point, so the index and κ with our DFT code's ε∞ haven't been compared with measurements.", "properties": {"density": {"bar": "met", "least_change_taken_as_resolved": "12%"}, "Young's modulus": {"bar": "missed, with an error in a change of 21% (23% among films), against a bar of 11% and 64% for predicting no change", "least_change_taken_as_resolved": "26%"}, "refractive index": {"bar": "missed, with an error in a change of 4.1% among films, against a bar of 3.5% and 19% for predicting no change", "least_change_taken_as_resolved": "7%"}, "dielectric constant κ": {"bar": "missed, with an error in a change of 37% (45% among films), against a bar of 15% and 90% for predicting no change", "least_change_taken_as_resolved": "57%"}, "mean bond length": {"bar": "missed, with an error in a change of 2.7% among films, against a bar of 2% and 22% for predicting no change", "least_change_taken_as_resolved": "4%"}, "mean coordination number": {"bar": "missed, with an error in a change of 13% (15% among films), against a bar of 10% and 69% for predicting no change", "least_change_taken_as_resolved": "17%"}}}, "atoms_in_the_cell": {"In": 6, "O": 53, "Sn": 4, "Zn": 36}, "density_g_per_cm3": 5.754, "youngs_modulus_gpa": 88.648, "mean_coordination": 4.326, "mean_bond_length_angstrom": 2.006, "formation_energy_ev_per_atom": -1.573, "static_dielectric_constant": 12.886, "refractive_index": 2.162, "bulk_modulus_gpa": 94.643, "shear_modulus_gpa": 32.982, "electronic_dielectric_constant": 4.321, "hse06_gap_between_levels_at_gamma_ev": 2.35, "failures": [], "structure_from_the_learned_potential": {"cubic_cell_side_angstrom": 10.83, "positions_angstrom": {"In": [[9.835, 7.632, 4.249], [8.979, 5.297, 8.916], [9.318, 2.96, 0.505], [1.508, 3.752, 10.512], [8.901, 0.093, 9.509], [8.597, 10.56, 2.289]], "O": [[1.072, 7.905, 8.65], [1.534, 5.461, 6.395], [9.929, 7.685, 2.111], [0.127, 4.253, 1.366], [8.572, 7.227, 9.697], [4.429, 0.895, 7.241], [0.342, 8.502, 5.607], [8.301, 9.103, 4.053], [7.802, 1.093, 3.655], [5.731, 10.233, 4.796], [0.069, 5.581, 3.921], [5.681, 3.649, 1.516], [9.518, 3.5, 5.378], [8.305, 1.056, 0.525], [9.605, 1.693, 8.38], [4.016, 8.542, 9.603], [4.247, 9.022, 1.964], [9.874, 9.507, 10.828], [6.582, 4.103, 4.266], [7.167, 1.292, 6.502], [9.592, 6.414, 7.091], [8.533, 3.443, 2.459], [3.552, 5.165, 3.7], [2.824, 5.295, 9.529], [5.626, 1.004, 1.927], [5.282, 7.43, 4.22], [7.17, 6.519, 1.779], [7.532, 4.541, 7.468], [0.131, 4.926, 9.354], [9.804, 0.428, 5.594], [1.015, 2.178, 3.253], [1.44, 10.698, 7.87], [10.625, 10.398, 2.663], [1.875, 10.393, 0.879], [1.362, 7.313, 0.765], [0.29, 1.945, 10.724], [2.183, 0.156, 4.709], [6.816, 10.466, 9.304], [5.762, 5.843, 9.651], [4.411, 4.462, 6.872], [2.148, 2.758, 8.619], [6.379, 8.145, 7.212], [7.116, 9.378, 1.429], [3.316, 8.92, 6.469], [5.477, 2.677, 9.218], [9.277, 9.433, 7.965], [4.594, 2.36, 4.233], [2.906, 2.847, 1.052], [8.003, 4.205, 10.374], [4.125, 6.084, 1.201], [2.163, 7.601, 3.59], [8.201, 6.338, 4.497], [4.361, 0.539, 10.327]], "Sn": [[0.495, 9.051, 1.329], [6.603, 2.514, 2.969], [3.949, 7.227, 2.778], [5.768, 4.412, 8.322]], "Zn": [[3.61, 9.796, 0.316], [3.681, 1.652, 8.876], [2.871, 0.126, 6.515], [4.762, 4.3, 4.963], [2.146, 8.999, 4.874], [6.541, 5.155, 0.5], [5.401, 1.165, 5.56], [4.068, 6.653, 10.184], [0.269, 0.625, 4.247], [1.382, 1.365, 1.428], [6.248, 1.128, 8.179], [9.026, 1.995, 6.537], [7.903, 5.193, 2.943], [0.656, 1.482, 8.741], [5.711, 8.935, 8.766], [6.375, 0.079, 0.32], [1.926, 5.801, 4.487], [10.412, 3.604, 3.373], [5.467, 10.128, 2.919], [4.719, 2.186, 0.484], [10.147, 8.293, 9.324], [10.688, 10.081, 6.818], [2.83, 1.827, 3.847], [0.21, 6.069, 1.852], [3.802, 4.31, 1.96], [2.595, 4.499, 7.725], [2.602, 9.038, 8.313], [7.018, 7.727, 3.49], [7.812, 10.649, 5.215], [0.645, 7.133, 6.966], [5.149, 8.619, 5.8], [8.167, 7.827, 0.699], [10.55, 4.914, 5.998], [7.9, 4.72, 5.598], [1.259, 6.437, 9.869], [8.199, 7.826, 7.472]]}}, "structure_relaxed_by_dft": {"cubic_cell_side_angstrom": 10.8, "positions_angstrom": {"In": [[9.804, 7.597, 4.26], [8.953, 5.285, 8.882], [9.275, 2.952, 0.484], [1.497, 3.721, 10.48], [8.873, 0.084, 9.492], [8.575, 10.53, 2.298]], "O": [[1.089, 7.886, 8.641], [1.541, 5.443, 6.378], [9.907, 7.675, 2.121], [0.118, 4.247, 1.336], [8.54, 7.207, 9.652], [4.413, 0.909, 7.222], [0.354, 8.479, 5.584], [8.299, 9.094, 4.058], [7.784, 1.096, 3.659], [5.714, 10.207, 4.807], [0.059, 5.565, 3.918], [5.662, 3.639, 1.504], [9.485, 3.495, 5.354], [8.276, 1.046, 0.53], [9.56, 1.702, 8.384], [4.015, 8.51, 9.575], [4.233, 9.001, 1.967], [9.851, 9.465, 10.798], [6.564, 4.102, 4.241], [7.144, 1.291, 6.511], [9.582, 6.405, 7.055], [8.503, 3.43, 2.437], [3.533, 5.154, 3.683], [2.816, 5.249, 9.53], [5.602, 1.0, 1.928], [5.267, 7.404, 4.199], [7.155, 6.512, 1.768], [7.531, 4.498, 7.447], [0.129, 4.905, 9.304], [9.785, 0.445, 5.599], [1.014, 2.194, 3.252], [1.447, 10.668, 7.854], [10.617, 10.42, 2.631], [1.866, 10.355, 0.839], [1.381, 7.28, 0.776], [0.276, 1.928, 10.697], [2.191, 0.167, 4.675], [6.804, 10.404, 9.284], [5.756, 5.857, 9.598], [4.415, 4.456, 6.861], [2.121, 2.743, 8.582], [6.357, 8.07, 7.183], [7.089, 9.343, 1.447], [3.293, 8.886, 6.448], [5.447, 2.672, 9.218], [9.25, 9.41, 7.94], [4.586, 2.365, 4.214], [2.888, 2.818, 1.054], [7.963, 4.2, 10.334], [4.147, 6.052, 1.187], [2.137, 7.589, 3.548], [8.164, 6.331, 4.485], [4.364, 0.526, 10.287]], "Sn": [[0.503, 9.018, 1.336], [6.588, 2.51, 2.954], [3.934, 7.2, 2.758], [5.769, 4.392, 8.31]], "Zn": [[3.608, 9.761, 0.312], [3.645, 1.637, 8.858], [2.868, 0.133, 6.483], [4.755, 4.304, 4.955], [2.148, 8.985, 4.833], [6.493, 5.16, 0.498], [5.396, 1.186, 5.55], [4.047, 6.635, 10.149], [0.264, 0.646, 4.248], [1.34, 1.33, 1.438], [6.211, 1.104, 8.186], [8.994, 2.013, 6.537], [7.879, 5.183, 2.93], [0.643, 1.455, 8.724], [5.72, 8.873, 8.745], [6.343, 0.06, 0.327], [1.914, 5.793, 4.471], [10.366, 3.593, 3.366], [5.442, 10.112, 2.934], [4.704, 2.18, 0.478], [10.128, 8.259, 9.287], [10.669, 10.044, 6.794], [2.832, 1.839, 3.806], [0.208, 6.05, 1.861], [3.783, 4.282, 1.956], [2.598, 4.483, 7.705], [2.61, 9.033, 8.305], [7.0, 7.736, 3.454], [7.795, 10.624, 5.227], [0.681, 7.126, 6.951], [5.128, 8.583, 5.785], [8.148, 7.814, 0.679], [10.523, 4.895, 5.991], [7.86, 4.728, 5.58], [1.254, 6.41, 9.853], [8.185, 7.807, 7.423]]}}, "run_times": ["r²SCAN response to a field in our DFT code, 4 runs (99 to 103 atoms): 27 to 34 s each on one H100."]}